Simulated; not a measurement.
{"formula": "Bi2Ge3S6", "space_group": "R3m", "property": "band gap", "method": {"name": "HSE06, without phonons or spin–orbit coupling, but for the values that name the coupling", "program": "dft", "known_error": "In our tests HSE06 closed several narrow gaps, of up to 0.3 eV, and an optical one of 0.75 eV. A zero can also be false where the real crystal has a lower symmetry."}, "notes": ["The calculation keeps the crystal's symmetry, so it could miss a gap that needs orbitals or charges to order, or atoms to pair."], "caution": "The crystal's structure or ground state is in some doubt; see the notes after the results.", "values": {"band_gap_eV": 0.0, "band_gap_with_spin_orbit_eV": 0.0}, "structure": {"cell": {"a": 3.808, "c": 60.313}, "sites": [["Bi", "3a", 0, 0, 0], ["Bi", "3a", 0, 0, 0.2684], ["Ge", "3a", 0, 0, 0.4532], ["Ge", "3a", 0, 0, 0.5383], ["Ge", "3a", 0, 0, 0.7295], ["S", "3a", 0, 0, 0.0829], ["S", "3a", 0, 0, 0.1856], ["S", "3a", 0, 0, 0.3602], ["S", "3a", 0, 0, 0.6346], ["S", "3a", 0, 0, 0.806], ["S", "3a", 0, 0, 0.9087]], "relaxed_in": "r²SCAN+rVV10", "starting_structure": "a calculated one from the Alexandria database"}, "ground_state": {"method": "r²SCAN+rVV10", "program": "dft", "energy_above_hull_meV_per_atom": 130, "band_gap_eV": 0.0, "band_gap_with_spin_orbit_eV": 0.0, "magnetic_order": "none"}, "notes_on_the_results": {"notes": ["The valence and conduction bands overlap, by at least 0.46 eV.", "When HSE06 is made self-consistent with spin–orbit coupling, any gap is still under 0.05 eV.", "The remaining notes are on the crystal's structure and ground state.", "Another structure of this formula, one built by analogy with a form of Pb₃Bi₂S₆, in space group C2/m, lies 41 meV per atom below the crystal.", "Spin–orbit coupling takes the ground state's density of states at the Fermi level from 0.16 to 0.21 per eV per atom."]}, "run_times": {"this_property": ["HSE06 single point with band energies (11 atoms, 64 k-points, bands at 6 k-points): 92 s on 16 vCPUs (AMD EPYC).", "HSE06+SOC single point with band energies (11 atoms, 64 k-points, bands at 4 k-points): 5.8 min on 32 vCPUs (AMD EPYC).", "Together these used 3.5 vCPU-hours."]}}